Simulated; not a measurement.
{"material": "amorphous SiO₂/largely crystalline HfO₂ with an oxide layer of 75% Mo and 25% La", "family": "dipole layers between amorphous silica and largely crystalline hafnia", "design": {"dopant": "Mo", "codopant": "La", "share": 25}, "added_cations_1e14_per_cm2": {"La": 1.81, "Mo": 5.44}, "method": "Learned potentials made this structure. NEP89 quenched the two films, and PET-MAD relaxed them, and then, with every mass set to 25 u, melted the middle of the stack at 5000 K, held it at 3200 K for 4.5 ps, cooled it to 1400 K in 9 ps and then to 100 K, and relaxed it. r²SCAN at 500 eV (PAW, Γ point, dipole correction) then relaxed it for up to 12 steps, towards 0.12 eV/Å. Atoms tagged 0 stayed where the potentials put them, and those tagged 2 moved as one body. The undoped stacks' and crystalline oxides' values were calculated beforehand in the DFT code, with the same PAW files. A threshold shift is the vacuum step of a blank, which is the same stack with a layer of HfO₂, less this stack's.", "check_against_measurements": "This method missed its check: for six elements, differences between mean shifts were 0.32 V off, where 0.25 was allowed and predicting no change gives 0.44. That supports a large change's direction, and not its size. The other quantities are unchecked. No measured shift was compared for Mo.", "limits": "There is no silicon channel, gate metal or fixed charge, and the layer was put at the interface by hand. The potentials have no explicit long-range electrostatics. PET-MAD's energies favour large dipoles more than r²SCAN's do, so it probably exaggerates differences between layers. The slab's free faces can set its gap. The melt's height is fixed by an assumed volume for each oxide, which the added thickness mostly repeats.", "note": "This is one small glass. Its step scatters from glass to glass by 0.6 to 1.2 V, depending on the layer, so only the mean of many is a prediction. A state's shares are as the DFT code divides it among the atoms, and another division would give other shares.", "zero_of_the_shifts": "The blank only adds HfO₂ to HfO₂, which should shift nothing, yet its vacuum step lies 0.26 ± 0.05 V from that of the stack with no layer, for an unknown cause. So the zero of these shifts is unsure by about that much, and those from the blank were mostly more negative than the measured ones.", "threshold_shift_of_all_cells_V": {"mean": -0.326, "standard_error": 0.084, "cells": 125, "mean_from_the_stack_with_no_layer": -0.053}, "r2SCAN": {"vacuum_step_hafnia_less_silica_eV": -1.508, "slab_gap_eV": 1.841, "highest_filled_state_shares": {"O": 0.94, "Si": 0.0, "Hf": 0.02, "Mo": 0.01, "La": 0.03}, "lowest_empty_state_shares": {"O": 0.36, "Si": 0.0, "Hf": 0.04, "Mo": 0.6, "La": 0.0}, "threshold_shift_V": 0.501, "largest_force_left_eV_per_angstrom": 0.104, "dopants": {"La": {"effective_coordination_number": 5.76, "oxygen_bond_angstrom": 2.426, "share_of_its_oxygens_on_Si": 0.17, "share_of_its_oxygens_on_Hf": 0.42}, "Mo": {"effective_coordination_number": 4.44, "oxygen_bond_angstrom": 1.814, "share_of_its_oxygens_on_Si": 0.14, "share_of_its_oxygens_on_Hf": 0.5}}, "Si_O_Si_bridges": 45, "oxygens_on_one_Si": 6, "O_O_bonds": 0}, "structure_from_the_learned_potentials": {"cell_angstrom": [10.5, 10.5, 30.0], "elements": "O Si O Si O O O O O O Si O Si O O O O Si O Si O O O Si O O Si O O O O Si Si Si O O Si O Si O O O O O O O Si Si Si O Si O Si Si O Si O O O O Si O Si Si O O O O O O Si O O Hf O O Hf Hf Hf Hf O Hf O O Hf O Hf Hf Hf Hf O Hf O O O Hf O O Hf Hf O O O O O O O O O O O Hf Hf O O O O O Hf O Hf Hf O Hf Hf O O O Hf O O O O O O O Hf O O O O O O O O O O O Mo O O La O La O Mo Mo O O Mo O O O O O O O Mo O O Mo O O", "tags": "01110011101001001010010001100110000011100011000111010000011110111111101121121222211212222111122112211222212212121121222121121112222112111112121111111111111111111111111111111", "positions_angstrom": [[3.092, 1.121, 7.377], [10.187, 8.847, 11.175], [5.422, 6.191, 9.393], [6.449, 7.202, 10.144], [2.183, 6.984, 5.585], [3.866, 6.94, 7.626], [1.58, 2.188, 9.419], [9.976, 8.335, 9.622], [2.625, 0.91, 11.506], [9.058, 6.115, 8.295], [2.532, 9.894, 10.804], [5.565, 9.463, 7.218], [1.804, 0.98, 8.342], [0.212, 5.926, 10.238], [3.583, 2.873, 5.563], [0.832, 9.074, 6.224], [9.025, 1.394, 9.78], [8.568, 6.41, 6.784], [2.164, 10.167, 9.235], [7.041, 9.083, 7.78], [3.903, 4.361, 7.86], [9.949, 7.611, 12.182], [1.005, 6.893, 7.897], [4.42, 4.039, 6.345], [9.868, 6.897, 5.895], [4.968, 10.231, 13.145], [6.621, 2.624, 11.699], [9.535, 0.22, 5.216], [8.294, 2.97, 7.845], [0.179, 1.844, 11.731], [5.929, 7.727, 11.601], [8.001, 0.454, 5.749], [0.483, 0.132, 5.951], [3.167, 1.306, 5.771], [6.786, 10.088, 5.011], [8.024, 4.979, 6.162], [2.731, 5.022, 11.655], [7.735, 6.334, 10.623], [8.144, 4.931, 11.323], [7.524, 7.674, 7.026], [7.779, 2.079, 5.57], [0.487, 0.898, 7.397], [6.889, 8.561, 9.318], [9.361, 5.146, 12.382], [7.997, 10.326, 7.278], [5.934, 3.531, 6.552], [3.774, 6.914, 5.982], [8.146, 2.698, 9.403], [1.622, 2.127, 11.04], [3.776, 8.997, 11.159], [7.532, 3.424, 6.494], [3.75, 5.25, 12.93], [3.947, 5.738, 8.733], [5.308, 9.598, 5.621], [4.627, 8.132, 5.27], [0.841, 7.464, 6.373], [4.285, 0.281, 5.204], [6.653, 2.497, 10.037], [9.23, 10.061, 11.598], [1.207, 9.248, 11.432], [9.228, 1.16, 11.378], [4.343, 5.45, 5.517], [10.307, 6.85, 9.01], [3.303, 6.25, 14.195], [8.766, 3.965, 10.184], [1.489, 5.833, 12.3], [2.335, 3.442, 11.653], [3.098, 5.5, 10.131], [7.983, 1.803, 12.18], [1.712, 0.873, 5.139], [10.498, 6.142, 11.836], [6.907, 4.211, 12.05], [3.742, 3.093, 22.983], [6.768, 8.33, 19.404], [10.435, 4.864, 21.118], [8.942, 8.339, 24.937], [1.422, 8.354, 19.513], [10.239, 3.088, 24.565], [2.328, 8.34, 23.464], [4.991, 3.088, 24.567], [6.463, 10.088, 23.175], [5.476, 7.431, 16.442], [5.203, 8.195, 20.764], [8.991, 6.588, 22.979], [9.349, 10.047, 20.834], [8.942, 1.341, 24.937], [10.239, 6.588, 24.565], [10.24, 10.087, 24.566], [7.576, 1.338, 23.462], [1.392, 4.884, 19.617], [2.664, 8.324, 21.334], [4.033, 3.048, 20.925], [5.376, 2.696, 19.342], [8.991, 10.087, 22.98], [3.693, 8.341, 24.941], [6.77, 4.872, 19.43], [1.634, 8.855, 17.463], [3.693, 4.845, 24.941], [2.327, 4.842, 23.466], [3.952, 6.597, 20.876], [5.157, 4.922, 20.633], [0.883, 4.839, 24.988], [3.693, 1.342, 24.94], [8.942, 4.84, 24.938], [1.214, 6.59, 23.176], [8.002, 10.149, 19.295], [8.993, 3.089, 22.979], [6.136, 8.338, 24.985], [2.012, 1.142, 17.595], [6.464, 3.088, 23.176], [10.448, 8.327, 21.067], [4.99, 10.088, 24.566], [1.385, 1.314, 19.592], [7.865, 3.093, 19.465], [6.135, 1.338, 24.988], [0.277, 10.11, 19.371], [1.213, 3.089, 23.178], [1.214, 10.09, 23.177], [7.577, 4.838, 23.462], [7.737, 1.273, 21.228], [2.326, 1.34, 23.466], [9.324, 6.605, 20.853], [6.218, 4.214, 17.506], [7.576, 8.339, 23.462], [4.084, 10.012, 20.912], [2.656, 4.822, 21.326], [5.208, 1.298, 21.237], [3.742, 10.09, 22.982], [4.99, 6.588, 24.566], [6.463, 6.588, 23.175], [3.742, 6.591, 22.981], [7.869, 4.866, 21.287], [2.819, 10.056, 19.455], [0.884, 8.339, 24.989], [7.929, 6.557, 19.346], [2.632, 1.38, 21.306], [9.347, 3.149, 20.847], [5.627, 6.812, 18.401], [2.734, 6.604, 19.362], [0.884, 1.338, 24.989], [4.211, 6.122, 15.51], [6.135, 4.837, 24.987], [6.992, 0.238, 15.221], [2.8, 3.113, 19.381], [5.755, 8.06, 14.312], [3.305, 7.744, 13.526], [4.124, 8.865, 16.639], [5.069, 3.46, 15.116], [4.866, 8.545, 12.864], [6.78, 1.356, 17.815], [2.118, 3.139, 15.217], [3.918, 2.83, 17.283], [10.101, 4.458, 15.869], [3.79, 1.658, 13.868], [0.282, 3.11, 19.335], [6.571, 4.272, 15.712], [1.271, 4.569, 15.842], [0.232, 6.578, 19.28], [7.878, 3.31, 15.276], [2.678, 10.097, 16.63], [4.119, 0.938, 16.18], [9.269, 0.094, 16.68], [7.885, 8.352, 21.226], [6.982, 8.735, 17.263], [5.254, 2.236, 12.344], [6.902, 6.02, 15.55], [10.315, 1.355, 21.107], [7.589, 10.482, 16.777], [1.778, 5.99, 14.786], [5.587, 10.238, 19.433], [6.602, 1.302, 19.73], [2.111, 10.228, 15.019], [1.9, 4.709, 17.508]]}, "structure_after_r2SCAN": {"cell_angstrom": [10.5, 10.5, 30.0], "elements": "O Si O Si O O O O O O Si O Si O O O O Si O Si O O O Si O O Si O O O O Si Si Si O O Si O Si O O O O O O O Si Si Si O Si O Si Si O Si O O O O Si O Si Si O O O O O O Si O O Hf O O Hf Hf Hf Hf O Hf O O Hf O Hf Hf Hf Hf O Hf O O O Hf O O Hf Hf O O O O O O O O O O O Hf Hf O O O O O Hf O Hf Hf O Hf Hf O O O Hf O O O O O O O Hf O O O O O O O O O O O Mo O O La O La O Mo Mo O O Mo O O O O O O O Mo O O Mo O O", "tags": "01110011101001001010010001100110000011100011000111010000011110111111101121121222211212222111122112211222212212121121222121121112222112111112121111111111111111111111111111111", "positions_angstrom": [[3.092, 1.121, 7.377], [10.161, 8.836, 11.176], [5.448, 6.149, 9.349], [6.472, 7.159, 10.101], [2.183, 6.984, 5.585], [3.866, 6.94, 7.626], [1.54, 2.19, 9.405], [9.961, 8.325, 9.622], [2.524, 0.934, 11.517], [9.058, 6.115, 8.295], [2.494, 9.914, 10.82], [5.565, 9.463, 7.218], [1.804, 0.98, 8.342], [0.212, 5.92, 10.242], [3.583, 2.873, 5.563], [0.832, 9.074, 6.224], [8.959, 1.342, 9.753], [8.568, 6.41, 6.784], [2.158, 10.171, 9.243], [7.041, 9.083, 7.78], [3.903, 4.361, 7.86], [9.917, 7.601, 12.181], [1.005, 6.893, 7.897], [4.42, 4.039, 6.345], [9.868, 6.897, 5.895], [5.192, 10.242, 13.059], [6.56, 2.638, 11.598], [9.535, 0.22, 5.216], [8.294, 2.97, 7.845], [0.081, 1.856, 11.696], [5.896, 7.662, 11.532], [8.001, 0.454, 5.749], [0.483, 0.132, 5.951], [3.167, 1.306, 5.771], [6.786, 10.088, 5.011], [8.024, 4.979, 6.162], [2.704, 5.032, 11.634], [7.753, 6.298, 10.596], [8.167, 4.905, 11.315], [7.524, 7.674, 7.026], [7.779, 2.079, 5.57], [0.487, 0.898, 7.397], [6.897, 8.542, 9.311], [9.376, 5.13, 12.379], [7.997, 10.326, 7.278], [5.934, 3.531, 6.552], [3.774, 6.914, 5.982], [8.147, 2.69, 9.387], [1.529, 2.15, 11.026], [3.765, 9.073, 11.212], [7.532, 3.424, 6.494], [3.779, 5.207, 12.866], [3.947, 5.738, 8.733], [5.308, 9.598, 5.621], [4.627, 8.132, 5.27], [0.841, 7.464, 6.373], [4.285, 0.281, 5.204], [6.626, 2.562, 9.945], [9.194, 10.038, 11.599], [1.182, 9.232, 11.432], [9.149, 1.128, 11.355], [4.343, 5.45, 5.517], [10.307, 6.845, 9.011], [3.434, 6.204, 14.151], [8.802, 3.918, 10.202], [1.503, 5.89, 12.305], [2.22, 3.479, 11.624], [3.093, 5.526, 10.121], [7.86, 1.748, 12.108], [1.712, 0.873, 5.139], [10.5, 6.146, 11.841], [6.913, 4.194, 12.032], [4.259, 2.876, 22.75], [7.175, 8.105, 19.185], [10.911, 4.661, 20.91], [9.46, 8.123, 24.705], [1.855, 8.137, 19.286], [10.756, 2.871, 24.333], [2.845, 8.124, 23.232], [5.508, 2.872, 24.334], [6.98, 9.872, 22.942], [5.767, 7.318, 16.267], [5.68, 8.016, 20.619], [9.509, 6.371, 22.747], [9.813, 9.848, 20.611], [9.459, 1.124, 24.704], [10.756, 6.371, 24.332], [10.758, 9.871, 24.334], [8.093, 1.122, 23.229], [1.857, 4.678, 19.424], [3.141, 8.129, 21.094], [4.53, 2.892, 20.692], [5.899, 2.611, 19.149], [9.508, 9.871, 22.747], [4.21, 8.125, 24.708], [7.238, 4.55, 19.211], [1.979, 8.669, 17.248], [4.21, 4.628, 24.709], [2.844, 4.625, 23.233], [4.446, 6.417, 20.611], [5.646, 4.747, 20.432], [1.4, 4.622, 24.755], [4.21, 1.125, 24.707], [9.46, 4.623, 24.705], [1.731, 6.374, 22.944], [8.416, 10.04, 19.096], [9.51, 2.872, 22.746], [6.653, 8.121, 24.753], [2.38, 0.974, 17.401], [6.982, 2.871, 22.944], [10.907, 8.101, 20.83], [5.508, 9.871, 24.334], [1.853, 1.108, 19.405], [8.346, 2.774, 19.245], [6.652, 1.122, 24.755], [0.716, 9.912, 19.164], [1.731, 2.872, 22.945], [1.731, 9.874, 22.945], [8.094, 4.622, 23.229], [8.274, 1.065, 21.037], [2.843, 1.123, 23.233], [9.77, 6.383, 20.591], [6.786, 4.067, 17.224], [8.093, 8.122, 23.23], [4.533, 9.813, 20.662], [3.156, 4.622, 21.096], [5.748, 1.115, 20.965], [4.259, 9.873, 22.749], [5.507, 6.371, 24.333], [6.98, 6.371, 22.942], [4.26, 6.375, 22.749], [8.365, 4.599, 21.041], [3.262, 9.848, 19.204], [1.402, 8.122, 24.757], [8.325, 6.306, 19.121], [3.169, 1.141, 21.084], [9.839, 2.914, 20.628], [5.936, 6.704, 18.261], [3.165, 6.409, 19.145], [1.402, 1.121, 24.757], [4.421, 6.052, 15.407], [6.652, 4.621, 24.755], [7.48, 0.033, 14.997], [3.266, 2.885, 19.194], [5.898, 8.038, 14.221], [3.429, 7.71, 13.522], [4.483, 8.798, 16.512], [5.392, 3.371, 14.944], [4.959, 8.561, 12.818], [7.118, 1.146, 17.586], [2.236, 2.998, 15.027], [4.434, 2.633, 17.099], [10.368, 4.296, 16.118], [3.828, 1.588, 13.721], [0.751, 2.9, 19.133], [6.936, 4.204, 15.4], [1.518, 4.406, 15.811], [0.664, 6.352, 19.039], [8.238, 3.352, 14.77], [2.993, 9.946, 16.442], [4.422, 0.82, 15.907], [9.682, -0.065, 16.536], [8.37, 8.147, 20.974], [7.374, 8.551, 17.073], [5.133, 2.288, 12.12], [7.147, 5.971, 15.278], [10.838, 1.14, 20.922], [8.001, 10.297, 16.579], [1.94, 5.89, 14.805], [6.025, 10.016, 19.211], [7.088, 1.076, 19.543], [2.393, 10.078, 14.84], [2.412, 4.489, 17.357]]}, "run_times": ["melt and quench of 2 cells with the learned potential PET-MAD, 64 runs (173 atoms): 2,351 to 5,609 s each on 4 vCPUs (AMD EPYC, Intel Xeon).", "r²SCAN relaxation, 127 runs (173 atoms): 161 to 933 s each on 16 vCPUs (AMD EPYC, Intel Xeon).", "HSE06 single point, 4 runs (173 atoms): 524 to 1,061 s each on 16 vCPUs (AMD EPYC, Intel Xeon)."]}